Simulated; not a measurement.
{"material": "amorphous SiO₂/largely crystalline HfO₂ with an oxide layer of 75% Tl and 25% Sc", "family": "dipole layers between amorphous silica and largely crystalline hafnia", "design": {"dopant": "Sc", "codopant": "Tl", "share": 75}, "added_cations_1e14_per_cm2": {"Sc": 1.81, "Tl": 5.44}, "method": "Learned potentials made this structure. NEP89 quenched the two films, and PET-MAD relaxed them, and then, with every mass set to 25 u, melted the middle of the stack at 5000 K, held it at 3200 K for 4.5 ps, cooled it to 1400 K in 9 ps and then to 100 K, and relaxed it. r²SCAN at 500 eV (PAW, Γ point, dipole correction) then relaxed it for up to 12 steps, towards 0.12 eV/Å. Atoms tagged 0 stayed where the potentials put them, and those tagged 2 moved as one body. The undoped stacks' and crystalline oxides' values were calculated beforehand in the DFT code, with the same PAW files. A threshold shift is the vacuum step of a blank, which is the same stack with a layer of HfO₂, less this stack's.", "check_against_measurements": "This method missed its check: for six elements, differences between mean shifts were 0.32 V off, where 0.25 was allowed and predicting no change gives 0.44. That supports a large change's direction, and not its size. The other quantities are unchecked. Measured with Sc alone, in other stacks: −0.05 V for a whole film of its oxide, with fixed charge taken out (Adachi et al., ECS Transactions 11(4), 157, 2007). No measured shift was compared for Tl.", "limits": "There is no silicon channel, gate metal or fixed charge, and the layer was put at the interface by hand. The potentials have no explicit long-range electrostatics. PET-MAD's energies favour large dipoles more than r²SCAN's do, so it probably exaggerates differences between layers. The slab's free faces can set its gap. The melt's height is fixed by an assumed volume for each oxide, which the added thickness mostly repeats.", "note": "This is one small glass. Its step scatters from glass to glass by 0.6 to 1.2 V, depending on the layer, so only the mean of many is a prediction. A state's shares are as the DFT code divides it among the atoms, and another division would give other shares.", "zero_of_the_shifts": "The blank only adds HfO₂ to HfO₂, which should shift nothing, yet its vacuum step lies 0.26 ± 0.05 V from that of the stack with no layer, for an unknown cause. So the zero of these shifts is unsure by about that much, and those from the blank were mostly more negative than the measured ones.", "threshold_shift_of_all_cells_V": {"mean": -1.043, "standard_error": 0.072, "cells": 125, "mean_from_the_stack_with_no_layer": -0.776}, "r2SCAN": {"vacuum_step_hafnia_less_silica_eV": 0.124, "slab_gap_eV": 2.604, "highest_filled_state_shares": {"Si": 0.01, "O": 0.53, "Hf": 0.02, "Tl": 0.43, "Sc": 0.01}, "lowest_empty_state_shares": {"Si": 0.04, "O": 0.35, "Hf": 0.08, "Tl": 0.52, "Sc": 0.01}, "threshold_shift_V": -2.526, "largest_force_left_eV_per_angstrom": 0.233, "dopants": {"Sc": {"effective_coordination_number": 4.77, "oxygen_bond_angstrom": 2.052, "share_of_its_oxygens_on_Si": 0.44, "share_of_its_oxygens_on_Hf": 0.56}, "Tl": {"effective_coordination_number": 2.95, "oxygen_bond_angstrom": 2.563, "share_of_its_oxygens_on_Si": 0.53, "share_of_its_oxygens_on_Hf": 0.59}}, "Si_O_Si_bridges": 44, "oxygens_on_one_Si": 7, "O_O_bonds": 0}, "structure_from_the_learned_potentials": {"cell_angstrom": [10.5, 10.5, 29.0], "elements": "Si O O O O O Si Si Si O O Si O O O O Si O Si O O Si Si O O O Si O O Si O O Si Si O Si O Si O O Si Si Si O O O O O Si O O O O O O O O O Si O O O Si O Si O Si O O O Si O Hf Hf Hf O O O O O O O O O O O O Hf Hf Hf O O Hf Hf Hf O Hf Hf O Hf Hf O O O O O Hf O O O Hf Hf O Hf O O O Hf O Hf O O O O O O O O Hf O O O O O O Hf Hf Hf O Hf O O O O O O Tl O Sc O Tl Tl Tl Tl O Tl Sc O", "tags": "11100010111010010101100000010100011110001100100101010010101101101001010122221122211221111112112221212121112211112111221221111222221221212221112211111111111111", "positions_angstrom": [[8.612, 6.582, 11.39], [8.905, 5.668, 10.095], [4.656, 0.142, 10.127], [1.648, 9.165, 5.805], [3.771, 7.743, 5.427], [7.476, 1.032, 6.068], [6.713, 4.786, 13.073], [8.667, 5.42, 8.481], [9.601, 3.998, 12.686], [1.499, 1.784, 11.725], [6.689, 1.573, 13.311], [5.131, 8.196, 6.214], [0.487, 9.801, 12.76], [7.151, 5.95, 8.361], [3.136, 3.356, 7.37], [6.688, 8.404, 14.0], [9.757, 3.975, 6.459], [8.366, 5.307, 12.586], [4.71, 3.02, 7.342], [8.684, 2.727, 12.217], [1.974, 3.953, 9.759], [0.182, 9.459, 6.421], [2.316, 7.725, 6.123], [6.136, 0.165, 8.09], [9.752, 8.157, 6.084], [8.655, 4.036, 7.647], [6.038, 0.501, 6.531], [2.597, 9.882, 11.381], [9.465, 2.635, 5.654], [1.701, 3.423, 11.339], [4.958, 1.707, 6.404], [1.26, 6.576, 5.704], [10.224, 6.617, 6.269], [4.019, 9.32, 10.846], [6.883, 3.915, 14.423], [7.115, 2.322, 11.919], [0.845, 7.242, 13.908], [5.891, 5.716, 7.372], [1.317, 1.88, 8.672], [0.708, 3.971, 7.176], [5.677, 1.179, 9.37], [7.18, 2.245, 14.825], [0.189, 0.71, 8.831], [9.818, 6.382, 7.84], [9.276, 8.719, 14.433], [0.458, 9.828, 7.997], [9.933, 0.17, 5.705], [6.803, 1.533, 10.532], [9.016, 1.282, 6.422], [5.821, 6.13, 13.037], [6.062, 6.858, 6.198], [0.106, 0.185, 10.346], [9.345, 1.273, 8.042], [4.539, 5.926, 8.264], [3.672, 7.941, 10.023], [2.402, 7.455, 7.734], [9.776, 7.547, 11.908], [9.585, 5.311, 5.531], [1.186, 0.183, 11.571], [6.336, 3.771, 11.866], [4.741, 8.423, 7.785], [5.007, 8.716, 12.015], [10.312, 8.348, 13.285], [5.104, 2.772, 8.887], [6.197, 7.759, 12.651], [5.697, 9.625, 5.708], [1.774, 3.389, 8.241], [2.778, 3.981, 12.331], [5.662, 4.224, 6.773], [6.093, 1.671, 15.888], [3.788, 7.325, 8.54], [7.241, 7.433, 11.41], [4.322, 4.62, 23.133], [7.822, 9.872, 23.151], [6.072, 1.955, 22.036], [7.822, 0.84, 21.759], [6.048, 10.061, 19.526], [9.607, 2.229, 19.908], [6.073, 8.578, 23.52], [4.323, 3.367, 21.548], [7.826, 8.622, 21.566], [6.262, 6.633, 16.125], [7.843, 2.34, 18.021], [6.07, 5.767, 23.566], [6.068, 0.521, 23.572], [4.355, 5.052, 17.821], [6.022, 4.77, 19.682], [0.778, 3.662, 19.388], [4.312, 8.914, 19.398], [2.534, 6.215, 18.104], [6.092, 7.529, 19.81], [4.322, 0.839, 21.751], [9.545, 6.251, 18.194], [9.516, 1.029, 18.291], [4.321, 9.874, 23.148], [0.821, 0.841, 21.752], [0.822, 4.621, 23.138], [7.785, 3.72, 19.459], [4.324, 8.619, 21.565], [6.079, 1.086, 18.065], [7.82, 4.62, 23.137], [9.438, 6.456, 16.084], [2.572, 0.524, 23.569], [0.703, 5.042, 17.743], [0.796, 10.336, 17.903], [2.527, 4.744, 19.558], [2.573, 7.21, 22.045], [9.568, 3.328, 23.512], [9.543, 10.057, 19.695], [0.815, 2.281, 17.887], [4.319, 3.668, 19.426], [0.811, 8.874, 19.461], [9.575, 8.58, 23.522], [7.795, 8.97, 19.406], [2.544, 7.484, 19.88], [0.208, 4.128, 11.54], [7.822, 6.095, 21.753], [9.571, 1.958, 22.04], [7.801, 5.165, 17.99], [9.573, 7.211, 22.046], [2.574, 5.768, 23.566], [2.544, 2.233, 19.924], [9.576, 7.511, 19.869], [9.585, 4.764, 19.69], [2.567, 10.023, 19.728], [2.573, 3.328, 23.504], [0.817, 3.368, 21.554], [9.573, 0.523, 23.573], [2.572, 1.957, 22.035], [7.821, 3.368, 21.551], [4.228, 10.358, 17.792], [9.572, 5.768, 23.566], [0.823, 6.093, 21.752], [2.424, 6.029, 16.024], [0.822, 8.618, 21.564], [6.051, 6.259, 18.121], [0.822, 9.875, 23.147], [6.072, 7.21, 22.045], [6.071, 3.326, 23.505], [2.548, 0.999, 18.352], [0.858, 7.593, 17.901], [5.997, 2.222, 19.817], [4.323, 6.093, 21.748], [2.572, 8.58, 23.518], [8.676, 1.957, 15.21], [4.22, 7.569, 17.903], [3.974, 3.808, 15.669], [7.841, 10.377, 17.789], [7.911, 7.749, 15.697], [7.921, 7.736, 17.82], [4.591, 0.306, 14.39], [4.309, 7.666, 15.381], [0.425, 1.812, 14.925], [1.435, 9.06, 15.827], [10.268, 4.191, 14.118], [2.877, 6.306, 12.434], [0.574, 5.742, 15.305], [4.178, 2.342, 17.889]]}, "structure_after_r2SCAN": {"cell_angstrom": [10.5, 10.5, 29.0], "elements": "Si O O O O O Si Si Si O O Si O O O O Si O Si O O Si Si O O O Si O O Si O O Si Si O Si O Si O O Si Si Si O O O O O Si O O O O O O O O O Si O O O Si O Si O Si O O O Si O Hf Hf Hf O O O O O O O O O O O O Hf Hf Hf O O Hf Hf Hf O Hf Hf O Hf Hf O O O O O Hf O O O Hf Hf O Hf O O O Hf O Hf O O O O O O O O Hf O O O O O O Hf Hf Hf O Hf O O O O O O Tl O Sc O Tl Tl Tl Tl O Tl Sc O", "tags": "11100010111010010101100000010100011110001100100101010010101101101001010122221122211221111112112221212121112211112111221221111222221221212221112211111111111111", "positions_angstrom": [[8.365, 6.734, 11.224], [8.909, 5.742, 10.066], [4.537, 0.187, 10.046], [1.648, 9.165, 5.805], [3.771, 7.743, 5.427], [7.476, 1.032, 6.068], [6.554, 4.885, 12.922], [8.667, 5.42, 8.481], [9.448, 4.198, 12.584], [1.406, 1.901, 11.666], [6.685, 1.692, 13.316], [5.131, 8.196, 6.214], [0.331, 9.958, 12.687], [7.151, 5.95, 8.361], [3.136, 3.356, 7.37], [6.764, 8.375, 13.51], [9.757, 3.975, 6.459], [8.179, 5.462, 12.427], [4.71, 3.02, 7.342], [8.62, 2.87, 12.11], [1.919, 4.004, 9.737], [0.182, 9.459, 6.421], [2.316, 7.725, 6.123], [6.136, 0.165, 8.09], [9.752, 8.157, 6.084], [8.655, 4.036, 7.647], [6.038, 0.501, 6.531], [2.447, 9.978, 11.278], [9.465, 2.635, 5.654], [1.628, 3.537, 11.331], [4.958, 1.707, 6.404], [1.26, 6.576, 5.704], [10.224, 6.617, 6.269], [3.855, 9.391, 10.766], [6.821, 4.098, 14.301], [7.063, 2.38, 11.893], [0.299, 7.379, 13.665], [5.891, 5.716, 7.372], [1.317, 1.88, 8.672], [0.708, 3.971, 7.176], [5.647, 1.178, 9.368], [6.931, 2.464, 14.82], [0.189, 0.71, 8.831], [9.818, 6.382, 7.84], [9.03, 9.221, 14.324], [0.458, 9.828, 7.997], [9.933, 0.17, 5.705], [6.747, 1.505, 10.552], [9.016, 1.282, 6.422], [5.572, 6.156, 12.827], [6.062, 6.858, 6.198], [-0.016, 0.262, 10.33], [9.345, 1.273, 8.042], [4.539, 5.926, 8.264], [3.547, 7.984, 9.977], [2.402, 7.455, 7.734], [9.282, 7.932, 11.737], [9.585, 5.311, 5.531], [1.068, 0.307, 11.538], [6.23, 3.793, 11.768], [4.741, 8.423, 7.785], [4.797, 8.772, 11.931], [9.919, 8.626, 13.141], [5.104, 2.772, 8.887], [5.98, 7.726, 12.344], [5.697, 9.625, 5.708], [1.774, 3.389, 8.241], [2.704, 4.091, 12.331], [5.662, 4.224, 6.773], [5.582, 2.083, 15.634], [3.788, 7.325, 8.54], [6.876, 7.319, 11.01], [3.62, 5.383, 22.786], [7.12, 10.636, 22.804], [5.37, 2.719, 21.689], [7.12, 1.604, 21.412], [5.326, 10.788, 19.252], [8.917, 2.965, 19.484], [5.372, 9.341, 23.173], [3.621, 4.13, 21.201], [7.124, 9.385, 21.219], [5.623, 7.283, 15.835], [7.076, 3.092, 17.672], [5.368, 6.53, 23.218], [5.367, 1.284, 23.225], [3.722, 5.797, 17.56], [5.356, 5.504, 19.39], [0.111, 4.358, 19.045], [3.603, 9.656, 19.069], [1.914, 6.945, 17.825], [5.42, 8.277, 19.474], [3.62, 1.603, 21.404], [8.893, 6.955, 17.928], [8.759, 1.778, 17.801], [3.62, 10.637, 22.801], [0.12, 1.604, 21.405], [0.12, 5.384, 22.791], [7.114, 4.441, 19.131], [3.623, 9.383, 21.217], [5.351, 1.769, 17.801], [7.119, 5.383, 22.789], [8.83, 6.905, 15.811], [1.87, 1.287, 23.222], [0.079, 5.74, 17.422], [0.116, 11.066, 17.486], [1.856, 5.476, 19.246], [1.872, 7.973, 21.698], [8.867, 4.091, 23.164], [8.86, 10.806, 19.265], [0.169, 3.028, 17.469], [3.653, 4.393, 19.106], [0.091, 9.648, 19.114], [8.873, 9.343, 23.174], [7.116, 9.703, 19.074], [1.884, 8.246, 19.535], [0.157, 4.285, 11.54], [7.121, 6.858, 21.406], [8.87, 2.722, 21.693], [7.136, 5.893, 17.705], [8.872, 7.974, 21.699], [1.872, 6.532, 23.219], [1.842, 2.968, 19.558], [8.881, 8.269, 19.558], [8.941, 5.497, 19.377], [1.852, 10.778, 19.366], [1.872, 4.092, 23.157], [0.116, 4.131, 21.207], [8.871, 1.286, 23.226], [1.87, 2.72, 21.687], [7.12, 4.131, 21.204], [3.534, 11.081, 17.448], [8.87, 6.532, 23.219], [0.122, 6.856, 21.405], [1.898, 6.694, 15.761], [0.121, 9.382, 21.217], [5.408, 6.986, 17.846], [0.12, 10.638, 22.8], [5.371, 7.974, 21.697], [5.369, 4.089, 23.158], [1.859, 1.735, 17.985], [0.159, 8.282, 17.609], [5.292, 2.964, 19.508], [3.622, 6.856, 21.4], [1.87, 9.344, 23.171], [8.34, 2.103, 15.513], [3.567, 8.316, 17.557], [3.751, 4.739, 15.394], [7.079, 11.089, 17.512], [7.451, 8.232, 15.392], [7.332, 8.446, 17.486], [3.822, 1.337, 14.073], [3.854, 8.538, 15.081], [0.171, 2.209, 14.899], [0.868, 9.562, 15.606], [9.943, 4.429, 14.073], [2.507, 6.496, 12.56], [0.038, 6.103, 15.259], [3.508, 3.087, 17.523]]}, "run_times": ["melt and quench of 2 cells with the learned potential PET-MAD, 64 runs (158 atoms): 2,250 to 5,019 s each on 4 vCPUs (AMD EPYC, Intel Xeon).", "r²SCAN relaxation, 125 runs (158 atoms): 89 to 966 s each on 16 vCPUs (AMD EPYC, Intel Xeon).", "HSE06 single point, 4 runs (158 atoms): 521 to 695 s each on 16 vCPUs (AMD EPYC, Intel Xeon)."]}